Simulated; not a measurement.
{"formula": "PaGeO4Br", "space_group": "C2/m", "property": "effective masses", "method": {"name": "r²SCAN without spin–orbit coupling or phonons, as the bare bands' conductivity masses, averaged over each edge's carriers at 300 K", "program": "The DFT code and BoltzTraP2 26.3.1"}, "notes": ["A carrier's mass is the harmonic mean over directions.", "The distance to the next band is the least at one k-point, among the states within 0.1 eV of the edge.", "A density-of-states mass gives the effective density of states at 300 K, and can lie under the conductivity mass where a band isn't parabolic.", "Values are capped at 50 mₑ. A heavier mass is only rough, and the interpolation's noise can make it far too light.", "In reality an actinide's 5f bands are much changed by spin–orbit coupling and by correlation, which are left out, so the figures for any edge that is made of them are only a rough guide.", "Coordinates of k are in the reciprocal axes of the conventional cell.", "The remaining notes are on the crystal's structure and ground state.", "Few compounds of Pa have been made, so a missing competing phase is likelier than usual.", "Where empty 5f levels set the gap, that in r²SCAN can be far narrower than a hybrid functional's, and we haven't tested it against measurement.", "With spin–orbit coupling a gap in r²SCAN is usually too narrow, so it needn't be nearer the real one than the gap without."], "caution": "Some of these results are doubtful; see the notes after them.", "structure": {"cell": {"a": 10.325, "b": 6.893, "c": 6.799, "beta": 106.71}, "sites": [["Pa", "4i", 0.249, 0, 0.1462], ["Ge", "4i", 0.365, 0, 0.731], ["O", "4i", 0.2957, 0, 0.4667], ["O", "4i", 0.46, 0, 0.2057], ["O", "8j", 0.1989, 0.3095, 0.1483], ["Br", "4i", 0.0137, 0, 0.7587]], "relaxed_in": "r²SCAN", "starting_structure": "a calculated one from the Alexandria database"}, "values": {"electron_mass_mₑ": "over 50", "electron_masses_by_direction_mₑ": {"at 12° from c": 41, "along b": "over 50", "at 12° from the normal to the bc plane": "over 50"}, "electron_density_of_states_mass_mₑ": 30, "effective_density_of_conduction_states_at_300_K_per_cm3": 4.1e+21, "conduction_bottom_at": "near k = (0, 0.46, 0)", "distance_to_the_next_conduction_band_eV": 0.0, "hole_mass_mₑ": 1.1, "hole_masses_by_direction_mₑ": {"along c": 0.36, "normal to the bc plane": "over 50", "along b": "over 50"}, "hole_density_of_states_mass_mₑ": 8.7, "effective_density_of_valence_states_at_300_K_per_cm3": 6.4e+20, "valence_top_at": "Γ", "distance_to_the_next_valence_band_eV": 0.39}, "ground_state": {"method": "r²SCAN", "program": "dft", "energy_above_hull_meV_per_atom": 64, "magnetic_order": "none"}, "notes_on_the_results": {"notes": ["Electrons, whose edge lies at a point near k = (0, 0.46, 0): 40.9 mₑ at 12° from c, 54 along b and 120 at 12° from the normal to the bc plane, with a harmonic mean of 58. Their density-of-states mass, with all bands and valleys, is 29.9 mₑ. At the edge's own wavevector, the next band lies 0.09 eV higher. Among the states within 0.1 eV of the edge, that vertical distance falls to zero.", "The valence band comes within 0.02 eV of its top at a point near k = (0, 0.46, 0) too.", "Holes, whose edge lies at Γ: 0.36 mₑ along c, 400 normal to the bc plane and 1900 along b, with a harmonic mean of 1.08. Their band comes within 0.02 eV of that edge at a point near k = (0, 0.46, 0), where the gap counts as direct. Their density-of-states mass, with all bands and valleys, is 8.69 mₑ. At the edge's own wavevector, the next band lies 0.51 eV lower. Among the states within 0.1 eV of the edge, that vertical distance falls to about 0.39 eV.", "HSE06 puts the conduction bottom at Γ, so the electrons' masses may differ from these."], "on_the_method": {"known_error": "We have no test on bands as narrow as its electrons', whose masses depend strongly on the functional, and whose real carriers often hop as small polarons."}}, "run_times": {"this_property": ["r²SCAN single point with band energies, 5 runs (14 atoms, 48 k-points): from 10 s (bands at 72 k-points) to 22 s (bands at 320 k-points) on 16 vCPUs (Intel Xeon), summing to 83 s.", "r²SCAN single point with band energies (14 atoms, 48 k-points, bands at 1 k-point): 13 s on 4 vCPUs (Intel Xeon).", "BoltzTraP2, band interpolation and Boltzmann transport (14 atoms, 10 bands, 595 irreducible k-points): 8 s on 4 vCPUs (Intel Xeon).", "Together these used 24 vCPU-minutes."]}}